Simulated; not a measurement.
{"formula": "NaTlSrCl6", "space_group": "P-31c", "property": "orbital make-up of the electronic states", "method": {"name": "r²SCAN+rVV10, with Löwdin's projections of the states", "program": "our DFT code", "known_error": "In our tests on 61 crystals, our DFT code and VASP agreed within 0.05 eV on a centre and 1 point on a share nine times in ten, but another choice of orbitals often changes a share by 10 to 60% of itself, and typically moves a centre by 0.1 eV, or by 0.3 for an early metal's d and 0.7 for a metal's p."}, "notes": ["Our DFT code projects the states on free atoms' orbitals, made orthogonal by Löwdin's method, and our own script averages over energy, so counts and shares are approximate.", "A shell's centre is the mean energy of the middle 80% of its filled states, over all its element's atoms, and its marks are the means around their 10% and 90% points. Its count includes its share of the bonds, so a formally empty shell has one too.", "Energies are from the valence-band top, and states are counted down to −17 eV. A shell may have gaps between its marks, so its centre is a mean and needn't be a level. Weight in a distant band can pull a mark far out, and the centre too.", "The shares of the highest filled and the lowest empty state are means over any states that are degenerate with them. Those within 0.3 eV can differ, since a flatter band nearby can outweigh that state.", "The rest of the states lies in shells that aren't named, such as most elements' outer s, or in no orbital, as between the atoms. Most metals' empty p shells aren't projected on, so their neighbours' counts and shares take in part of that weight.", "The empty d shell of Sr is projected on for the shares, and not for the counts.", "The d shell of Sr is wide enough to take in part of the neighbours' states, so its weight in the filled states can be too high.", "These states are calculated without spin–orbit coupling, which would split Tl 6p.", "The remaining notes are on the crystal's structure and ground state.", "The gap of a halide in r²SCAN+rVV10 is typically 25 to 35% too narrow, by our tests."], "values": {"filled_shells": {"Tl 6s": {"electrons_per_atom": 1.0, "centre_eV": -5.55, "lower_mark_eV": -12.4, "upper_mark_eV": -4.9}, "Tl 6p": {"electrons_per_atom": 1.3, "centre_eV": null, "lower_mark_eV": null, "upper_mark_eV": -2.0}, "Cl 3p": {"electrons_per_atom": 5.6, "centre_eV": -1.07, "lower_mark_eV": -2.6, "upper_mark_eV": -0.2}}, "shares_within_0.3_eV_of_the_valence_band_top_percent": {"Cl 3p": 98, "Sr 4d": 1, "the rest": 1}, "shares_within_0.3_eV_of_the_conduction_band_bottom_percent": {"Cl 3p": 46, "Tl 6s": 45, "Sr 4d": 2, "the rest": 6}, "shares_of_the_highest_filled_state_percent": {"Cl 3p": 100}, "shares_of_the_lowest_empty_state_percent": {"Tl 6s": 40, "Cl 3p": 39, "Sr 4d": 1, "the rest": 19}}, "structure": {"cell": {"a": 7.011, "c": 11.819}, "sites": [["Na", "2b", 0, 0, 0], ["Tl", "2c", "1/3", "2/3", 0.25], ["Sr", "2d", "2/3", "1/3", 0.25], ["Cl", "12i", 0.031, 0.3591, 0.1237]], "relaxed_in": "r²SCAN+rVV10", "starting_structure": "a calculated one from the Alexandria database"}, "ground_state": {"method": "r²SCAN+rVV10", "program": "our DFT code", "energy_above_hull_meV_per_atom": 39, "magnetic_order": "none"}, "notes_on_the_results": {"notes": ["Part of Tl 6p lies far down, among the s bands, which pull its lower mark down to −13.7 eV, and can pull its centre too, which comes out at −6.52 eV, so neither is given as a value."]}, "run_times": {"this_property": ["Our DFT code, r²SCAN+rVV10 single point with density of states, 2 runs (18 atoms, 48 k-points, 405-point k-mesh for the density of states): 26 to 40 s each on 16 vCPUs (Intel Xeon).", "Of these, the runs added for the analysis of the shells (methods run: r²SCAN+rVV10) used 11 vCPU-minutes.", "Of these, the runs added for the analysis of the band edges (methods run: r²SCAN+rVV10) used 6.9 vCPU-minutes.", "A calculation may also rest on runs that weren't added for it."]}}